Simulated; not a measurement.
{"formula": "Ca4CuAgN2", "space_group": "Amm2", "property": "electric field gradients and quadrupole couplings", "method": {"name": "r²SCAN", "program": "dft", "known_error": "In our tests on 74 crystals, 83 quadrupole couplings of various elements lay typically 10% from the measured ones, and within 25% four times in five, though small ones can be far off."}, "notes": ["The gradients are for atoms at rest. Vzz is the tensor's principal value of largest size. A coupling is the size of eQVzz/h, for the isotope's tabulated quadrupole moment Q (Stone, IAEA, INDC(NDS)-0833, 2021). A site's number counts its element's sites in the structure's order."], "caution": "Some of these results are doubtful; see the notes after them.", "structure": {"cell": {"a": 4.84, "b": 3.558, "c": 18.238}, "sites": [["Ca", "2a", 0, 0, 0], ["Ca", "2a", 0, 0, 0.1786], ["Ca", "2b", 0.5, 0, 0.3892], ["Ca", "2b", 0.5, 0, 0.5671], ["Cu", "2a", 0, 0, 0.8157], ["Ag", "2b", 0.5, 0, 0.7508], ["N", "2a", 0, 0, 0.591], ["N", "2b", 0.5, 0, 0.9763]], "relaxed_in": "r²SCAN", "starting_structure": "a calculated one from the Open Quantum Materials Database"}, "values": {"sites": {"Ca1": {"Vzz_1e21_V_per_m2": -4.84, "asymmetry": 0.1, "isotope": "43Ca", "quadrupole_coupling_size_MHz": 4.77, "highest_NQR_line_MHz": 1.02}, "Ca2": {"Vzz_1e21_V_per_m2": 5.15, "asymmetry": 0.39, "isotope": "43Ca", "quadrupole_coupling_size_MHz": 5.08, "highest_NQR_line_MHz": 1.07}, "Ca3": {"Vzz_1e21_V_per_m2": 5.55, "asymmetry": 0.35, "isotope": "43Ca", "quadrupole_coupling_size_MHz": 5.47, "highest_NQR_line_MHz": 1.16}, "Ca4": {"Vzz_1e21_V_per_m2": -4.77, "asymmetry": 0.11, "isotope": "43Ca", "quadrupole_coupling_size_MHz": 4.71, "highest_NQR_line_MHz": 1.01}, "Cu": {"Vzz_1e21_V_per_m2": -2.78, "asymmetry": 0.96, "Vzz_axis": "along a", "isotope": "63Cu", "quadrupole_coupling_size_MHz": 14.8, "highest_NQR_line_MHz": 8.45}, "Ag": {"Vzz_1e21_V_per_m2": 6.61, "asymmetry": 0.67}, "N1": {"Vzz_1e21_V_per_m2": -1.17, "asymmetry": 0.11, "isotope": "14N", "quadrupole_coupling_size_MHz": 0.579, "highest_NQR_line_MHz": 0.45}, "N2": {"Vzz_1e21_V_per_m2": -1.13, "asymmetry": 0.18, "isotope": "14N", "quadrupole_coupling_size_MHz": 0.559, "highest_NQR_line_MHz": 0.444}}}, "ground_state": {"method": "r²SCAN", "program": "dft", "energy_above_hull_meV_per_atom": 61, "magnetic_order": "none"}, "notes_on_the_results": {"notes": ["By Löwdin's projections, Cu's d orbitals hold 9.85 electrons, and dxy + dx²−y² − (dxz + dyz)/2 − dz² is +0.01, with z along the axis of Vzz. These counts move charge from anions to cations, so they compare only between sites with like neighbours, and to about 0.03 electron. A positive imbalance makes Vzz more positive, but uneven p orbitals, which aren't counted, often outweigh it.", "At Ca1, Ca2, Ca3, Ca4, Ag, N1 and N2, a coarser mesh of k-points may change the gradient by up to a quarter, or by 0.04 × 10²¹ V/m² where it is small.", "Where the asymmetry is near 1, Vzz's sign and axis say little.", "The remaining notes are on the crystal's structure and ground state.", "The ground state's bands, in r²SCAN, touch or overlap only slightly, and that functional can close a real gap."]}, "run_times": {"this_property": ["r²SCAN single point with electric field gradients, 2 runs (8 atoms): 20 s (1,188 k-points) and 38 s (2,688 k-points) on 16 vCPUs (AMD EPYC).", "r²SCAN single point (8 atoms, 560 k-points): 55 s on 4 vCPUs (AMD EPYC).", "Together these used 19 vCPU-minutes."]}}